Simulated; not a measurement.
{"formula": "CaLaY2Fe", "space_group": "P4/mmm", "property": "orbital make-up of the electronic states", "method": {"name": "r²SCAN, with Löwdin's projections of the states", "program": "our DFT code", "known_error": "In our tests on 61 crystals, our DFT code and VASP agreed within 0.05 eV on a centre and 1 point on a share nine times in ten, but another choice of orbitals often changes a share by 10 to 60% of itself, and typically moves a centre by 0.1 eV, or by 0.3 for an early metal's d and 0.7 for a metal's p."}, "notes": ["Our DFT code projects the states on free atoms' orbitals, made orthogonal by Löwdin's method, and our own script averages over energy, so counts and shares are approximate.", "A shell's centre is the mean energy of the middle 80% of its filled states, over all its element's atoms, and its marks are the means around their 10% and 90% points. Its count includes its share of the bonds, so a formally empty shell has one too.", "Energies are from the Fermi level, and states are counted down to −12 eV, or −17 for La 5d and Y 4d. A shell may have gaps between its marks, so its centre is a mean and needn't be a level. Weight in a distant band can pull a mark far out, and the centre too.", "Densities of states are of both spins, and are converged to about 5%, except beside narrow peaks and in dips. Those at the Fermi level are averaged over about 0.1 eV, so beside a steep edge they take in its tail.", "The rest of the states lies in shells that aren't named, such as most elements' outer s, or in no orbital, as between the atoms. Most metals' empty p shells aren't projected on, so their neighbours' counts and shares take in part of that weight.", "The empty d shell of Ca is projected on for the shares, and not for the counts.", "The d shells of Ca, La and Y are wide enough to take in part of the neighbours' states, so their weight in the filled states and at the Fermi level can be too high.", "The f shell of La is empty in the free atom, so its count is mixed in from other states, and its weight in the filled states and at the Fermi level depends much on the projection.", "The remaining notes are on the crystal's structure and ground state.", "r²SCAN puts the magnetic metals Cr, Fe and Co too low in energy beside many of their compounds, so one that has been made can seem unstable, most of all where that element is among its competing phases.", "r²SCAN can give a metal moments that are too large, or that the real one lacks, and can choose the wrong order."], "caution": "The crystal's structure or ground state is in some doubt; see the notes after the results.", "values": {"filled_shells": {"La 5d": {"electrons_per_atom": 2.6, "centre_eV": -1.36, "lower_mark_eV": -2.5, "upper_mark_eV": -0.3}, "La 4f": {"electrons_per_atom": 0.2, "centre_eV": -0.9, "lower_mark_eV": -2.1, "upper_mark_eV": -0.2}, "Y 4d": {"electrons_per_atom": 2.0, "centre_eV": -1.27, "lower_mark_eV": -2.5, "upper_mark_eV": -0.3}, "Fe 3d": {"electrons_per_atom": 7.0, "centre_eV": -1.66, "lower_mark_eV": -2.4, "upper_mark_eV": -0.6}}, "states_at_the_fermi_level_per_eV_per_atom": 0.73, "mean_states_per_eV_per_atom_in_ranges_from_the_fermi_level": {"−1.5 to 0 eV": 1.25, "−0.3 to 0 eV": 0.78, "0 to 0.3 eV": 1.11, "0 to 1.5 eV": 1.33}, "shares_at_the_fermi_level_percent": {"Y 4d": 37, "La 5d": 23, "Ca 3d": 14, "Fe 3d": 9, "La 4f": 2, "the rest": 14}, "states_at_the_fermi_level_per_eV_per_atom_of_its_element": {"Ca 3d": 0.5, "La 5d": 0.83, "La 4f": 0.083, "Y 4d": 0.68, "Fe 3d": 0.33}}, "structure": {"cell": {"a": 5.484, "c": 5.434}, "sites": [["Ca", "1a", 0, 0, 0], ["La", "1c", 0.5, 0.5, 0], ["Y", "2e", 0, 0.5, 0.5], ["Fe", "1d", 0.5, 0.5, 0.5]], "relaxed_in": "r²SCAN", "starting_structure": "a calculated one from the Alexandria database"}, "ground_state": {"method": "r²SCAN", "program": "our DFT code", "energy_above_hull_meV_per_atom": 180, "magnetic_order": "antiferromagnetic"}, "notes_on_the_results": {"notes": ["Within 1.5 eV of the Fermi level the density of states, per eV and atom and averaged over about 0.1 eV, is highest (2.24) at −1.25 eV. It stays above half of that from −1.48 to −0.98 eV. Within 1.5 eV of the Fermi level it is lowest (0.65) at −0.05 eV.", "The remaining notes are on the crystal's structure and ground state.", "In its magnetic order, a distortion strains the crystal by up to 1.6%, which is averaged out in the structure that is given."]}, "run_times": {"this_property": ["Our DFT code, r²SCAN single point with density of states, 2 runs (10 atoms, 175 k-points, 972-point k-mesh for the density of states, spin-polarised): 49 to 58 s each on 16 vCPUs (AMD EPYC).", "Of these, the runs added for the analysis of the shells (methods run: r²SCAN) used 15 vCPU-minutes.", "Of these, the runs added for the analysis of the Fermi level (methods run: r²SCAN) used 13 vCPU-minutes.", "A calculation may also rest on runs that weren't added for it."]}}